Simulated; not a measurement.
{"formula": "NaPrO2", "space_group": "I4_1/amd", "property": "Bader charges", "method": {"name": "r²SCAN, with Bader's analysis of the density", "program": "our DFT code", "known_error": "In our tests on ten compounds of lanthanides with 4f in the core, our DFT code's charge on the lanthanide was 0.03 to 0.08 e higher than VASP's, and no other element's differed by more."}, "notes": ["A Bader charge is not an oxidation state: in a salt it's usually smaller, and in an alloy it also counts how the atoms share the space.", "Our own script averages the atoms' charges, and gives any maximum of the density on a bond between two like atoms of a non-metal or metalloid to those atoms.", "The remaining notes are on the crystal's structure and ground state.", "Pr is calculated as trivalent, with its 4f electrons held in the core, so their moment and levels are left out. Its PAW file is pslibrary's, regenerated with an added f projector that was set by agreement with VASP.", "Pr's filled 4f level can really lie above the anions' bands, and narrow the gap greatly.", "The gap in r²SCAN is usually too narrow, unless a real 4f level lies inside it."], "caution": "The crystal's structure or ground state is in some doubt; see the notes after the results.", "structure": {"origin_choice": 2, "cell": {"a": 4.784, "c": 11.135}, "sites": [["Na", "4a", 0, 0.75, 0.125], ["Pr", "4b", 0, 0.25, 0.375], ["O", "8e", 0, 0.25, 0.156]], "relaxed_in": "r²SCAN", "starting_structure": "a calculated one from the Materials Project"}, "values": {"mean_charges_e": {"Na": 0.86, "Pr": 2.12, "O": -1.49}, "mean_basin_volumes_Å3": {"Na": 9.0, "Pr": 17.9, "O": 18.4}}, "ground_state": {"method": "r²SCAN", "program": "our DFT code", "energy_above_hull_meV_per_atom": 0, "magnetic_order_without_4f_moments": "none"}, "notes_on_the_results": {"notes": ["The remaining notes are on the crystal's structure and ground state.", "Learned potentials relaxed some other structures of this formula and put them higher, and DFT didn't calculate them, so one may still be lower."]}, "run_times": {"this_property": ["Our DFT code, r²SCAN single point with Bader charges (8 atoms, 288 k-points): 9 s on 4 vCPUs (AMD EPYC)."]}}